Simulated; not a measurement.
{"formula": "LaRuGeF", "space_group": "P4/nmm", "property": "relaxed structure and formation energy", "method": {"name": "r²SCAN", "program": "dft", "known_error": "On compounds other than oxides and halides in our tests, it missed measured formation enthalpies by 0.06 eV per atom and volumes by 1.6% on average. Its competing phases and elements may have used any of our builds. Put on one zero, their energies agreed within 0.13 meV per atom in nine of ten, but about one magnetic run in fifty ended in another state."}, "notes": ["A learned potential took the relaxation's first steps, and DFT finished it. No distortion of lower symmetry was looked for, except any that an order of spins or orbitals brings, so the crystal may be unstable against one.", "The hull is built from a list of measured and predicted phases of these elements, in the same method. Most of those were relaxed by a learned potential and then loosely by DFT, which in a few left the potential's cell as it was.", "In our tests the cohesive energies of 22 transition metals missed by 0.4 eV per atom on average, and a compound carries its elements' errors in proportion.", "The states at the Fermi level are averaged over about 0.1 eV.", "The formation energy is relative to double hcp La, hcp Ru, diamond Ge and F₂ molecules.", "Our list of phases has no other structure of this formula, so none was compared."], "values": {"formation_energy_eV_per_atom": -1.968, "energy_above_hull_meV_per_atom": 28, "cohesive_energy_eV_per_atom": 5.71, "band_gap_eV": 0.0, "states_at_fermi_level_per_eV_per_atom": 0.28, "unenhanced_sommerfeld_coefficient_mJ_per_K2_per_mol_of_atoms": 0.67, "density_g_per_cm3": 7.58, "volume_Å3_per_atom": 18.16, "magnetic_order": "none", "dimensions_of_bonding": 3, "is_polar": false, "nearest_neighbours_Å": {"Ru–Ge": 2.44, "La–F": 2.6}, "neighbours": {"La": "4 F at 2.60 Å, 4 Ru at 3.28 Å and 4 Ge at 3.30 Å [1 more Ge at 3.65 Å]", "Ru": "4 Ge at 2.44 Å, 4 Ru at 3.03 Å and 4 La at 3.28 Å", "Ge": "4 Ru at 2.44 Å and 4 La at 3.30 Å [1 more La at 3.65 Å]", "F": "4 La at 2.60 Å [FLa₄ tetrahedron]"}, "shortest_distances_of_other_pairs_Å": {"Ge–Ge": 3.82}, "lowest_mixture_of_other_formulas": [{"formula": "LaRu2Ge2", "space_group": "I4/mmm", "share_of_atoms": 0.417, "formation_energy_eV_per_atom": -0.738, "structure_is_from": "the Materials Project"}, {"formula": "LaF3", "space_group": "P-3c1", "share_of_atoms": 0.333, "formation_energy_eV_per_atom": -4.508, "structure_is_from": "the Materials Project"}, {"formula": "LaRuGe", "space_group": "P4/nmm", "share_of_atoms": 0.25, "formation_energy_eV_per_atom": -0.743, "structure_is_from": "the Materials Project"}], "energy_above_that_mixture_meV_per_atom": 28}, "structure": {"origin_choice": 2, "cell": {"a": 4.28, "c": 7.932}, "sites": [["La", "2c", 0.25, 0.25, 0.3135], ["Ru", "2a", 0.75, 0.25, 0], ["Ge", "2c", 0.25, 0.25, 0.8527], ["F", "2b", 0.75, 0.25, 0.5]], "relaxed_in": "r²SCAN", "before_relaxation": {"source": "a calculated one from the Alexandria database", "space_group": "P4/nmm", "origin_choice": 2, "cell": {"a": 4.3, "c": 7.976}, "sites": [["La", "2c", 0.25, 0.25, 0.3126], ["Ru", "2a", 0.75, 0.25, 0], ["Ge", "2c", 0.25, 0.25, 0.8492], ["F", "2b", 0.75, 0.25, 0.5]]}}, "notes_on_the_results": {"notes": ["Through its 4 F, La shares edges with 4 La, and corners with 4 La (La–F–La 111°). That count leaves out Ru and Ge.", "No lower state came from starting with parallel spins. The first, coarse run had moments, which died in the relaxation.", "Its electrons could fill whole bands, but these overlap the next by at least 0.99 eV."]}, "run_times": {"relaxation_and_ground_state": ["The learned potential PET-MAD, first guess at the structure, which DFT may not use (8 atoms): 13 s on 4 vCPUs (AMD EPYC).", "r²SCAN single point, 5 runs (8 atoms): from 8 s (216 k-points, light settings) to 16 s (216 k-points, spin-polarised, light settings) on 4 vCPUs, summing to 65 s.", "r²SCAN relaxation, 2 runs (8 atoms, 294 k-points, spin-polarised, 6 steps): 12 to 16 s each on 16 vCPUs (AMD EPYC).", "r²SCAN single point with band energies (8 atoms, 294 k-points, bands at 160 k-points): 15 s on 4 vCPUs (AMD EPYC).", "Together these used 14 vCPU-minutes."]}}